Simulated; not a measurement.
{"formula": "CuSeS", "space_group": "Pmn2_1", "property": "relaxed structure and formation energy", "method": {"name": "r²SCAN", "program": "dft", "known_error": "On compounds other than oxides and halides in our tests, it missed measured formation enthalpies by 0.06 eV per atom and volumes by 1.6% on average. Its competing phases and elements may have used any of our builds. Put on one zero, their energies agreed within 0.13 meV per atom in nine of ten, but about one magnetic run in fifty ended in another state."}, "notes": ["A learned potential took the relaxation's first steps, and DFT finished it. No distortion of lower symmetry was looked for, except any that an order of spins or orbitals brings, so the crystal may be unstable against one.", "The hull is built from a list of measured and predicted phases of these elements, in the same method. Most of those were relaxed by a learned potential and then loosely by DFT, which in a few left the potential's cell as it was.", "In our tests the cohesive energies of 22 transition metals missed by 0.4 eV per atom on average, and a compound carries its elements' errors in proportion.", "The states at the Fermi level are averaged over about 0.1 eV.", "The formation energy is relative to fcc Cu, trigonal Se and orthorhombic S₈."], "values": {"formation_energy_eV_per_atom": -0.146, "energy_above_hull_meV_per_atom": 49, "cohesive_energy_eV_per_atom": 3.27, "band_gap_eV": 0.0, "states_at_fermi_level_per_eV_per_atom": 0.45, "unenhanced_sommerfeld_coefficient_mJ_per_K2_per_mol_of_atoms": 1.07, "density_g_per_cm3": 5.39, "volume_Å3_per_atom": 17.94, "magnetic_order": "none", "dimensions_of_bonding": 3, "is_polar": true, "nearest_neighbours_Å": {"Se–S": 2.19, "Cu–S": 2.41}, "neighbours": {"Cu": "3 S (1 at 2.41 and 2 at 2.43 Å) and 3 Se (2 at 2.56 and 1 at 2.63 Å) [CuS₃Se₃ octahedron, angles 84 to 98°]", "Se": "1 S at 2.19 Å and 3 Cu (2 at 2.56 and 1 at 2.63 Å)", "S": "1 Se at 2.19 Å and 3 Cu (1 at 2.41 and 2 at 2.43 Å)"}, "shortest_distances_of_other_pairs_Å": {"Cu–Cu": 3.66}, "lowest_mixture_of_other_formulas": [{"formula": "CuS", "space_group": "R-3m", "share_of_atoms": 0.667, "formation_energy_eV_per_atom": -0.293, "structure_is_from": "our own calculations"}, {"formula": "Se", "share_of_atoms": 0.333}], "energy_above_that_mixture_meV_per_atom": 49}, "measured": ["Measured on CuSSe (phase not stated): band gap 0 eV (a metal, no gap)."], "structure": {"cell": {"a": 3.662, "b": 6.047, "c": 4.862}, "sites": [["Cu", "2a", 0, 0.2276, 0], ["Se", "2a", 0, 0.6411, 0.1686], ["S", "2a", 0, 0.8604, 0.8099]], "relaxed_in": "r²SCAN", "before_relaxation": {"source": "a calculated one from the Open Quantum Materials Database", "space_group": "Pmn2_1", "cell": {"a": 3.682, "b": 6.053, "c": 4.865}, "sites": [["Cu", "2a", 0, 0.2278, 0], ["Se", "2a", 0, 0.6396, 0.1692], ["S", "2a", 0, 0.8605, 0.8072]]}}, "notes_on_the_results": {"notes": ["Through its 3 S, Cu shares corners with 6 Cu (Cu–S–Cu 98 to 116°). That count leaves out Se.", "The CuS in the mixture lies 8 meV per atom below a measured form, which is in space group P6_3/mmc (COD 9009723).", "Another structure of this formula, one from the Materials Project in space group P2_13, lies 9 meV per atom above the crystal.", "No lower state came from starting with parallel or opposed spins."]}, "run_times": {"relaxation_and_ground_state": ["The learned potential PET-MAD, first guess at the structure, which DFT may not use (6 atoms): 14 s on 4 vCPUs (AMD EPYC).", "r²SCAN single point, 11 runs: from 8 s (6 atoms, 320 k-points, light settings) to 26 s (12 atoms, 140 k-points, spin-polarised, light settings) on 4 vCPUs (AMD EPYC), summing to 2.9 min.", "r²SCAN single point, 2 runs (12 atoms, spin-polarised, light settings): 10 s (144 k-points) and 12 s (160 k-points) on 16 vCPUs (AMD EPYC).", "r²SCAN relaxation (6 atoms, 360 k-points, 6 steps): 25 s on 4 vCPUs (AMD EPYC).", "r²SCAN relaxation (6 atoms, 840 k-points, 6 steps): 16 s on 16 vCPUs (AMD EPYC).", "r²SCAN single point with band energies (6 atoms, 400 k-points, bands at 345 k-points): 9 s on 16 vCPUs (AMD EPYC).", "Together these used 27 vCPU-minutes."]}}